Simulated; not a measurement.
{"formula": "InAlAs2", "space_group": "R3m", "property": "point defect", "of": {"defect": "Si on Al's site"}, "method": {"name": "DD-RSH-CAM supercell at one k-point, with the atoms held where r²SCAN+rVV10 left them after a search in PBEsol, and corrected for its size", "program": "VASP 6.6.1, with our DFT code for the band gap and the permittivities, and pydefect 0.10.1 for the correction", "known_error": "Seventeen donors' levels were 0.19 eV from measured ones on average, but the six deeper than 0.1 eV were 0.4 off and the worst 1.7."}, "notes": ["Charges from +1 to −3 were calculated, in a supercell of 48 atoms whose images lie 11.0 Å apart. There, at one mean-value k-point, away from Γ, VASP relaxed 19 defect structures with PBEsol, and then, with r²SCAN+rVV10, the best at each charge that the defect held. A relaxation stops, often at its first step in the second functional, once it is predicted to gain under 4 meV more in the first or 8 meV in the second, and that gain is counted. One that runs out of steps may have up to 50 meV left. The size correction (after Kumagai and Oba) uses a static permittivity of 12.2.", "Only the nearest neighbours are listed, so longer bonds may be left out.", "A shallow level's depth isn't the hybrid's own, since the model takes its mass and permittivity from the study in r²SCAN."], "caution": "The crystal's structure or ground state is in some doubt; see the notes after the results.", "values": {"host_band_gap_eV": 1.53, "stable_charges": [1, 0], "transition_levels": [{"charges": "+1/0", "above_valence_band_eV": 1.53, "below_conduction_band_eV": 0.0, "kind": "shallow donor"}]}, "structure": {"cell": {"a": 4.149, "c": 20.368}, "sites": [["In", "3a", 0, 0, 0], ["Al", "3a", 0, 0, 0.4989], ["As", "3a", 0, 0, 0.1293], ["As", "3a", 0, 0, 0.6186]], "relaxed_in": "r²SCAN+rVV10", "starting_structure": "a guess, made by putting other elements into another crystal's structure, and relaxing or resizing it with learned potentials"}, "ground_state": {"method": "r²SCAN+rVV10", "program": "our DFT code", "energy_above_hull_meV_per_atom": 25, "magnetic_order": "none"}, "notes_on_the_results": {"notes": ["VASP then ran DD-RSH-CAM on three of the defect's structures and on the perfect cell, with the atoms held. Those are the states that were stable in r²SCAN or might become so, and the hybrid hasn't tested any other charge. The valence-band top is the perfect cell's highest level, moved by r²SCAN's step from its k-point to the true top, and the gap of 1.5 eV is DD-RSH-CAM's by our DFT code. DD-RSH-CAM's share of exact exchange falls from 100% at short range to 10% at long range, which is the inverse of the crystal's electronic permittivity, and is half way between at 0.4 Å.", "As the Fermi level rises through the gap, the defect's charge goes from +1 to 0. (+1/0) is shallow: no deeper state of its electron was found, and a hydrogen-like model with a calculated band mass of 0.097 free-electron masses binds it by under 0.01 eV. No negative state was found to be stable in the gap (though the crossing (+1/−1) lies only 0.16 eV inside the conduction band).", "Counting from the valence-band top, the study from r²SCAN+rVV10's energies, in HSE06's gap of 1.4 eV, has (+1/0) shallow, under 0.01 eV from the conduction-band bottom by a hydrogen-like model.", "At a charge of +1, it has 4 As at 2.36 to 2.45 Å, where Al had 4 As at 2.44 to 2.51 Å.", "The remaining notes are on the crystal's structure and ground state.", "The crystal lies 25 meV per atom above another structure of this formula, one from Alexandria in space group I-42d.", "At its size, the gap in r²SCAN+rVV10 is typically 20 to 40% too narrow, by our tests, and can be under half the real one."]}, "run_times": {"this_property": ["Our DFT code, r²SCAN DFPT permittivity and Born charges with their ground state (4 atoms, 256 k-points, 1,372-point k-mesh for the density and further k-points of its own for the field's response): 79 s on 4 vCPUs (AMD EPYC).", "Our DFT code, RPA@r²SCAN dielectric matrix at one q-point with its ground state (4 atoms, 4 k-points, 908 empty bands, 150 eV screening cutoff): 7 s on 16 vCPUs (AMD EPYC).", "Our DFT code, DD-RSH-CAM single point (4 atoms, 196 k-points): 33 s on 16 vCPUs (AMD EPYC).", "Our DFT code, DD-RSH-CAM's screened stand-in single point with band energies (4 atoms, 196 k-points, bands at 1 k-point): 30 s on 16 vCPUs (AMD EPYC).", "Our DFT code, r²SCAN single point, 2 runs (4 atoms): 5 s (108 k-points) and 5 s (392 k-points) on 4 vCPUs (AMD EPYC).", "Our DFT code, r²SCAN single point with band energies, 3 runs (4 atoms): from 5 s (108 k-points, bands at 68 k-points) to 6 s (196 k-points, bands at 4 k-points) on 4 vCPUs (AMD EPYC), summing to 17 s.", "Our DFT code, HSE06 single point with band energies (4 atoms, 196 k-points, bands at 1 k-point): 26 s on 16 vCPUs (AMD EPYC).", "Our DFT code, r²SCAN DFPT Γ-point phonons, permittivity and Born charges with their ground state (4 atoms, 256 k-points, 1,372-point k-mesh for the density and further k-points of its own for the field's response): 38 s on 16 vCPUs (AMD EPYC).", "pydefect, finite-size charge corrections, 22 runs: 2 to 3 s each on 4 vCPUs (Intel Xeon), summing to 46 s.", "Its runs, timed or not, include those on the perfect crystal, and the semilocal search for the defect's structures."]}}